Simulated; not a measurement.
{"formula": "Ba6Y3Cu6Co3O22", "space_group": "P2/m", "property": "Bader charges", "method": {"name": "r²SCAN+U (U = 3 eV on Cu and 2.3 eV on Co), with Bader's analysis of the density", "program": "our DFT code", "known_error": "In our tests on over 100 crystals, our DFT code's and VASP's mean charges of an element differed by 0.01 e in the median, and by about 0.3 e at most, in perchlorates, where our DFT code's match a calculation with all the electrons."}, "notes": ["Sites are numbered by element in the order of the structure's list, and are given only where an element's atoms differ by 0.05 e or more.", "A Bader charge is not an oxidation state: in a salt it's usually smaller, and in an alloy it also counts how the atoms share the space.", "Our own script averages the atoms' charges, and gives any maximum of the density on a bond between two like atoms of a non-metal or metalloid to those atoms.", "Electrons between the atoms, as in an electride, count as an atom's unless the density has a maximum there.", "The remaining notes are on the crystal's structure and ground state.", "A non-collinear magnetic order, of which none was calculated, may be lower.", "r²SCAN+U can choose the wrong magnetic order, or give one to a crystal that really has none."], "caution": "The crystal's structure or ground state is in some doubt; see the notes after the results.", "structure": {"cell": {"a": 11.716, "b": 3.863, "c": 12.243, "beta": 108.59}, "sites": [["Ba", "2m", 0.1072, 0, 0.3146], ["Ba", "2m", 0.2307, 0, 0.6849], ["Ba", "2m", 0.4377, 0, 0.313], ["Y", "1a", 0, 0, 0], ["Y", "2m", 0.3318, 0, 0.9985], ["Cu", "2n", 0.1188, 0.5, 0.8571], ["Cu", "2n", 0.2129, 0.5, 0.1379], ["Cu", "2n", 0.4546, 0.5, 0.8623], ["Co", "1f", 0, 0.5, 0.5], ["Co", "2n", 0.319, 0.5, 0.4999], ["O", "2m", 0.1261, 0, 0.8782], ["O", "2m", 0.2072, 0, 0.1226], ["O", "2m", 0.3509, 0, 0.4999], ["O", "2m", 0.459, 0, 0.8778], ["O", "2n", 0.0421, 0.5, 0.1231], ["O", "2n", 0.0526, 0.5, 0.6578], ["O", "2n", 0.1553, 0.5, 0.5], ["O", "2n", 0.2906, 0.5, 0.3481], ["O", "2n", 0.2929, 0.5, 0.8761], ["O", "2n", 0.3737, 0.5, 0.1216], ["O", "2n", 0.3919, 0.5, 0.6517]], "relaxed_in": "r²SCAN+U (U = 3 eV on Cu and 2.3 eV on Co)", "starting_structure": "a calculated one from the Materials Project"}, "values": {"mean_charges_e": {"Ba": 1.58, "Y": 2.24, "Cu": 1.11, "Co": 1.54, "O": -1.25}, "charges_of_unlike_sites_e": {"Co1": 1.35, "Co2": 1.64, "O1": -1.31, "O2": -1.3, "O3": -1.16, "O4": -1.3, "O5": -1.3, "O6": -1.25, "O7": -1.2, "O8": -1.15, "O9": -1.3, "O10": -1.3, "O11": -1.15}, "mean_basin_volumes_Å3": {"Ba": 21.7, "Y": 11.9, "Cu": 9.8, "Co": 9.6, "O": 12.3}}, "ground_state": {"method": "r²SCAN+U", "program": "our DFT code", "energy_above_hull_meV_per_atom": 17, "magnetic_order": "antiferromagnetic"}, "notes_on_the_results": {"notes": ["The remaining notes are on the crystal's structure and ground state.", "The crystal's relaxation began in space group P-1 with 40 atoms in the primitive cell, and ended within 0.03 Å of the higher symmetry of space group P2/m.", "The crystal comes out as a metal with its U, which suits insulators: a U favours moments, and an order of charges or orbitals that would open a gap can be missed."]}, "run_times": {"this_property": ["Our DFT code, r²SCAN+U single point with Bader charges (80 atoms, 96 k-points, spin-polarised): 8.9 min on 32 vCPUs (Intel Xeon)."]}}